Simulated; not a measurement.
{"formula": "SrAg4P2", "space_group": "R-3m", "property": "electric field gradients and quadrupole couplings", "method": {"name": "r²SCAN", "program": "dft", "known_error": "In our tests on 74 crystals, 83 quadrupole couplings of various elements lay typically 10% from the measured ones, and within 25% four times in five, though small ones can be far off."}, "notes": ["The gradients are for atoms at rest. Vzz is the tensor's principal value of largest size. A coupling is the size of eQVzz/h, for the isotope's tabulated quadrupole moment Q (Stone, IAEA, INDC(NDS)-0833, 2021). A site's number counts its element's sites in the structure's order."], "caution": "Some of these results are doubtful; see the notes after them.", "values": {"sites": {"Sr": {"Vzz_1e21_V_per_m2": -0.89, "asymmetry": 0.0, "Vzz_axis": "along c (towards a neighbouring Ag)", "isotope": "87Sr", "quadrupole_coupling_size_MHz": 6.58, "highest_NQR_line_MHz": 1.1}, "Ag1": {"Vzz_1e21_V_per_m2": -2.53, "asymmetry": 0.0}, "Ag2": {"Vzz_1e21_V_per_m2": 14.3, "asymmetry": 0.0}, "P": {"Vzz_1e21_V_per_m2": 0.53, "asymmetry": 0.0}}}, "structure": {"cell": {"a": 4.473, "c": 24.073}, "sites": [["Sr", "3a", 0, 0, 0], ["Ag", "6c", 0, 0, 0.1463], ["Ag", "6c", 0, 0, 0.4273], ["P", "6c", 0, 0, 0.2547]], "relaxed_in": "r²SCAN", "starting_structure": "a guess, made by putting other elements into another crystal's structure, and relaxing or resizing it with learned potentials"}, "ground_state": {"method": "r²SCAN", "program": "dft", "energy_above_hull_meV_per_atom": 76, "magnetic_order": "none"}, "notes_on_the_results": {"notes": ["At Ag1, Ag2 and P, a coarser mesh of k-points may change the gradient by up to a quarter, or by 0.04 × 10²¹ V/m² where it is small."]}, "run_times": {"this_property": ["r²SCAN single point with electric field gradients (7 atoms, 2,916 k-points): 18 s on 16 vCPUs (Intel Xeon).", "r²SCAN single point with electric field gradients (7 atoms, 1,372 k-points): 27 s on 4 vCPUs (Intel Xeon).", "Together these used 6.6 vCPU-minutes."]}}